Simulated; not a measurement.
{"formula": "Ca3Au9Ga2", "space_group": "Pnnm", "property": "electric field gradients and quadrupole couplings", "method": {"name": "r²SCAN", "program": "dft", "known_error": "These runs use's own PAW data, which differ from the ground state's."}, "notes": ["The gradients are for atoms at rest. Vzz is the tensor's principal value of largest size. A coupling is the size of eQVzz/h, for the isotope's tabulated quadrupole moment Q (Stone, IAEA, INDC(NDS)-0833, 2021). A site's number counts its element's sites in the structure's order.", "Spin–orbit coupling is left out, which can move the gradients at and beside Au. In our tests it moved some heavy elements' by next to nothing, and Bi's in Bi₂Se₃ by over half."], "caution": "Some of these results are doubtful; see the notes after them.", "structure": {"cell": {"a": 9.463, "b": 13.539, "c": 4.468}, "sites": [["Ca", "2a", 0, 0, 0], ["Ca", "4g", 0.0064, 0.3182, 0], ["Au", "2d", 0, 0.5, 0.5], ["Au", "4g", 0.2278, 0.5025, 0], ["Au", "4g", 0.2681, 0.1325, 0], ["Au", "4g", 0.2777, 0.8674, 0], ["Au", "4g", 0.3958, 0.3294, 0], ["Ga", "4g", 0.3421, 0.6835, 0]], "relaxed_in": "r²SCAN", "starting_structure": "a guess, made by putting other elements into another crystal's structure, and relaxing or resizing it with learned potentials"}, "values": {"sites": {"Ca1": {"Vzz_1e21_V_per_m2": -1.46, "asymmetry": 0.67, "isotope": "43Ca", "quadrupole_coupling_size_MHz": 1.44, "highest_NQR_line_MHz": 0.294}, "Ca2": {"Vzz_1e21_V_per_m2": -1.12, "asymmetry": 0.93, "isotope": "43Ca", "quadrupole_coupling_size_MHz": 1.11, "highest_NQR_line_MHz": 0.215}, "Au1": {"Vzz_1e21_V_per_m2": -14.8, "asymmetry": 0.79, "Vzz_axis": "at 29° to its shortest bond (to Au)", "isotope": "197Au", "quadrupole_coupling_size_MHz": 196, "highest_NQR_line_MHz": 108}, "Au2": {"Vzz_1e21_V_per_m2": 22.0, "asymmetry": 0.48, "Vzz_axis": "at 61° to its shortest bond (to Ga)", "isotope": "197Au", "quadrupole_coupling_size_MHz": 290, "highest_NQR_line_MHz": 151}, "Au3": {"Vzz_1e21_V_per_m2": 20.1, "asymmetry": 0.68, "Vzz_axis": "at 76° to its shortest bond (to Ga)", "isotope": "197Au", "quadrupole_coupling_size_MHz": 266, "highest_NQR_line_MHz": 143}, "Au4": {"Vzz_1e21_V_per_m2": 15.0, "asymmetry": 0.33, "Vzz_axis": "at 51° to its shortest bond (to Ga)", "isotope": "197Au", "quadrupole_coupling_size_MHz": 198, "highest_NQR_line_MHz": 101}, "Au5": {"Vzz_1e21_V_per_m2": -19.5, "asymmetry": 0.04, "Vzz_axis": "at 24° to its shortest bond (to Ga)", "isotope": "197Au", "quadrupole_coupling_size_MHz": 258, "highest_NQR_line_MHz": 129}, "Ga": {"Vzz_1e21_V_per_m2": -4.13, "asymmetry": 0.39, "isotope": "69Ga", "quadrupole_coupling_size_MHz": 17.1, "highest_NQR_line_MHz": 8.75}}}, "ground_state": {"method": "r²SCAN", "program": "dft", "energy_above_hull_meV_per_atom": 5, "magnetic_order": "none"}, "notes_on_the_results": {"notes": ["By Löwdin's projections in the DFT code, Au2's d orbitals hold 9.72 electrons, and dxy + dx²−y² − (dxz + dyz)/2 − dz² is −0.03, with z along the axis of Vzz; Au3's d orbitals hold 9.67 electrons, and dxy + dx²−y² − (dxz + dyz)/2 − dz² is −0.04, with z along the axis of Vzz; Au5's d orbitals hold 9.70 electrons, and dxy + dx²−y² − (dxz + dyz)/2 − dz² is +0.05, with z along the axis of Vzz. These counts move charge from anions to cations, so they compare only between sites with like neighbours, and to about 0.03 electron. A positive imbalance makes Vzz more positive, but uneven p orbitals, which aren't counted, often outweigh it.", "The gradient at Au1, Au2, Au3, Au4 and Au5 is less sure than the known error says. Those of linear gold(I) were 11 to 38% too small, and those of square-planar gold(III) up to 1.9 mm/s off, most of all where the measured one is near zero.", "At Ca1, Ca2 and Ga, a coarser mesh of k-points may change the gradient by up to a quarter, or by 0.04 × 10²¹ V/m² where it is small.", "Where the asymmetry is near 1, Vzz's sign and axis say little."]}, "run_times": {"this_property": ["r²SCAN single point with electric field gradients (28 atoms, 192 k-points): 5.7 min on 4 vCPUs (Intel Xeon).", "r²SCAN single point with electric field gradients on a coarser k-mesh as a check (28 atoms, 135 k-points): 2.6 min on 4 vCPUs (Intel Xeon).", "r²SCAN single point (28 atoms, 162 k-points): 85 s on 16 vCPUs (Intel Xeon).", "Together these used 56 vCPU-minutes."]}}